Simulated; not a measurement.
{"formula": "CaMgSi2", "space_group": "Pnma", "property": "optical response and colour of a metal", "method": {"name": "r²SCAN", "program": "dft", "known_error": "In our tests on 21 metals, its reflectance near 633 nm missed the measured one by 4 percentage points in the median, but by 19 to 28 in copper, TiN and AuAl₂, and in an earlier test by 38 in VN."}, "notes": ["The spectrum is that of independent particles, without local fields or spin–orbit coupling. The free electrons' damping isn't calculated, but taken as 0.1 eV. The transitions between bands are smeared by 0.1 eV, and their lifetimes, which would smooth peaks and dips, are left out.", "A reflectance is a flat surface's at normal incidence, and the colour is that of its mirror reflection in daylight. They and ε are means over polarisations. The film is free-standing and has that mean ε, and the sunlight is AM1.5G. The sphere is far smaller than the wavelength, and a value for a range is a mean over photon energy. The dip is the lowest clear local minimum from 390 to 750 nm, and its place is only rough.", "The lowest plasmon is taken as the first energy at which ε₁ rises through zero with an ε₂ under 2, or under 5 if that zero is sharp. The strongest peak of energy loss can lie far higher. Over 8 eV ε₁ often grazes zero, so the plasmon can be many eV wide, and another zero could have counted. Its energy hasn't been tested against measurement."], "values": {"unscreened_plasma_energy_of_free_electrons_eV": 2.19, "polarisation_of_plasmon_and_onset": "none, as they are those of the mean ε", "lowest_plasmon_eV": 14.05, "interband_onset_eV": null, "reflectance_percent": {"450 nm": 44, "550 nm": 40, "633 nm": 40, "650 nm": 40}, "permittivity_at_633_nm": {"ε1": 8.2, "ε2": 12}, "dip_in_reflectance": {"wavelength_nm": 580, "reflectance_percent": 40}, "interband_ε2": {"0.5 eV": 46, "0.75 eV": 32, "1 eV": 20, "1.25 eV": 14, "1.5 eV": 11, "2 eV": 12, "3 eV": 17, "5 eV": 7.4}, "colour_CIELAB": {"L*": 70, "a*": 1, "b*": -5, "C*": 5}, "sunlight_absorbed_by_an_opaque_piece_percent": 53, "daylight_through_a_10_nm_film_percent": 32, "width_of_hyperbolic_range_eV": 0.0, "absorption_of_a_small_sphere_in_water_um2_per_um3": {"400 to 700 nm": 12, "700 to 1350 nm": 7.4}, "mean_interband_ε2_from_800_to_2500_nm": 23}, "structure": {"cell": {"a": 6.792, "b": 4.399, "c": 11.263}, "sites": [["Ca", "4c", 0.1426, 0.25, 0.1512], ["Mg", "4c", 0.1455, 0.25, 0.4434], ["Si", "4c", 0.0307, 0.25, 0.6671], ["Si", "4c", 0.1772, 0.25, 0.8585]], "relaxed_in": "r²SCAN", "starting_structure": "a calculated one from the Alexandria database"}, "ground_state": {"method": "r²SCAN", "program": "dft", "energy_above_hull_meV_per_atom": 27, "magnetic_order": "none"}, "notes_on_the_results": {"notes": ["The free electrons' plasma energy is 2.19 eV (2.2 along a, 2.1 along b and 2.3 along c). The mean ε₁ first rises through zero at 1.16 eV, but with an ε₂ of 16 that is too damped to count as a plasmon. The lowest zero that is sharp, or has little loss, is the plasmon at 14.05 eV.", "Up to 8 eV, the mean ε₂ of the transitions between bands has a local peak of 19 at 3.4 eV. It is already over 1 at 0.3 eV, the lowest energy that is looked at, so no onset is given. A clear window, in which it stays under 1 just above the plasmon, is looked for only where the plasmon lies under 5 eV.", "At 633 nm, depending on the polarisation, it reflects 41% along a, 37% along b and 43% along c, a contrast of 7 points by the unrounded values.", "The absorption of a small sphere of it in water has no strong, clear peak between 0.5 and 5 eV, but rises to 65 μm² per μm³ by 5 eV. The sphere's plasmon needs ε₁ near −3.5 and a small ε₂.", "From 0.51 eV to 1.81 eV, ε₁ is negative for one polarisation and positive for another, and that is the widest of several such stretches. But to count as hyperbolic it has to be larger in size than ε₂ in both, and no such range is 0.05 eV wide. Within that stretch it comes nearest at 1.37 eV, where ε is 9.0 + 12i along a, −7.8 + 10i along b and 9.4 + 15i along c."]}, "run_times": {"this_property": ["r²SCAN single point with independent-particle optics (16 atoms, 180 k-points, 90-point k-mesh for the optics, 174 bands, k·p interpolation between the k-points): 2.1 min on 4 vCPUs (AMD EPYC)."]}}